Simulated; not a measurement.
{"formula": "AgF", "space_group": "Pmmn", "property": "Bader charges", "method": {"name": "r²SCAN, with Bader's analysis of the density", "program": "our DFT code", "known_error": "In our tests on over 100 crystals, our DFT code's and VASP's mean charges of an element differed by 0.01 e in the median, and by about 0.3 e at most, in perchlorates, where our DFT code's match a calculation with all the electrons."}, "notes": ["A Bader charge is not an oxidation state: in a salt it's usually smaller, and in an alloy it also counts how the atoms share the space.", "Our own script averages the atoms' charges, and gives any maximum of the density on a bond between two like atoms of a non-metal or metalloid to those atoms.", "Electrons between the atoms, as in an electride, count as an atom's unless the density has a maximum there.", "The remaining notes are on the crystal's structure and ground state.", "r²SCAN puts Cu's and Ag's filled d levels too high, so such a compound's gap is typically 1 to 2 eV too narrow, and can close."], "values": {"mean_charges_e": {"Ag": 0.74, "F": -0.74}, "mean_basin_volumes_Å3": {"Ag": 16.9, "F": 11.7}}, "structure": {"origin_choice": 2, "cell": {"a": 3.189, "b": 14.576, "c": 3.692}, "sites": [["Ag", "2a", 0.25, 0.25, 0.0314], ["Ag", "4e", 0.25, 0.589, 0.2608], ["F", "2b", 0.25, 0.75, 0.4839], ["F", "4e", 0.25, 0.0799, 0.2394]], "relaxed_in": "r²SCAN", "starting_structure": "a calculated one from the Alexandria database"}, "ground_state": {"method": "r²SCAN", "program": "our DFT code", "energy_above_hull_meV_per_atom": 14, "magnetic_order": "none"}, "notes_on_the_results": {"notes": ["The remaining notes are on the crystal's structure and ground state.", "The crystal lies 14 meV per atom above another structure of this formula, one from our own calculations in space group P6_3/mmc."]}, "run_times": {"this_property": ["Our DFT code, r²SCAN single point with Bader charges (12 atoms, 546 k-points): 10 s on 16 vCPUs (Intel Xeon)."]}}